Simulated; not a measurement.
{"formula": "Na8PbO6", "space_group": "R-3", "property": "effective masses", "method": {"name": "r²SCAN without spin–orbit coupling or phonons, as the bare bands' conductivity masses, averaged over each edge's carriers at 300 K", "program": "The DFT code and BoltzTraP2 26.3.1", "known_error": "We have no test on bands as narrow as its holes', whose masses depend strongly on the functional, and whose real carriers often hop as small polarons, while in our tests the electrons' masses of 12 semiconductors were 8% off HSE06's."}, "notes": ["A carrier's mass is the harmonic mean over directions.", "The distance to the next band is the least at one k-point, among the states within 0.1 eV of the edge.", "Coordinates of k are in the reciprocal axes of the conventional cell.", "The remaining notes are on the crystal's structure and ground state.", "The gap in r²SCAN is typically 20 to 30% too narrow, by our tests."], "structure": {"cell": {"a": 6.335, "c": 17.081}, "sites": [["Na", "6c", 0, 0, 0.3404], ["Na", "18f", 0.0196, 0.3772, 0.8841], ["Pb", "3a", 0, 0, 0], ["O", "18f", 0.013, 0.3027, 0.075]], "relaxed_in": "r²SCAN", "starting_structure": "a calculated one, made by putting other elements into a structure from the Materials Project or the Crystallography Open Database and relaxing it with the learned potential PET-OMat"}, "values": {"electron_mass_mₑ": 0.39, "electron_masses_by_direction_mₑ": {"in the ab plane": 0.4, "along c": 0.38}, "electron_density_of_states_mass_mₑ": 0.38, "effective_density_of_conduction_states_at_300_K_per_cm3": 5.9e+18, "conduction_bottom_at": "Γ", "distance_to_the_next_conduction_band_eV": 3.49, "hole_mass_mₑ": 11, "hole_masses_by_direction_mₑ": {"in the ab plane": 10, "along c": 14}, "hole_density_of_states_mass_mₑ": 22, "effective_density_of_valence_states_at_300_K_per_cm3": 2.6e+21, "valence_top_at": "zone-boundary point k = (0.5, 0, 0.5)", "distance_to_the_next_valence_band_eV": 0.0}, "ground_state": {"method": "r²SCAN", "program": "dft", "energy_above_hull_meV_per_atom": 26, "magnetic_order": "none"}, "run_times": {"this_property": ["r²SCAN single point with band energies, 3 runs (15 atoms, 4×4×4 k-mesh): from 7 s (bands at 1 k-point) to 19 s (bands at 56 k-points) on 4 vCPUs (Intel Xeon), summing to 34 s.", "r²SCAN single point with band energies, 4 runs (15 atoms, 4×4×4 k-mesh): from 7 s (bands at 301 k-points) to 16 s (bands at 320 k-points) on 16 vCPUs (Intel Xeon), summing to 39 s.", "BoltzTraP2, band interpolation and Boltzmann transport (15 atoms, 10 bands, 405 irreducible k-points): 29 s on 4 vCPUs (AMD EPYC).", "Together these used 15 vCPU-minutes."]}}